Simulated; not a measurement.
{"formula": "SrPd4Ge", "space_group": "C2/m", "property": "orbital make-up of the electronic states", "method": {"name": "r²SCAN, with Löwdin's projections of the states", "program": "our DFT code", "known_error": "In our tests on 61 crystals, our DFT code and VASP agreed within 0.05 eV on a centre and 1 point on a share nine times in ten, but another choice of orbitals often changes a share by 10 to 60% of itself, and typically moves a centre by 0.1 eV, or by 0.3 for an early metal's d and 0.7 for a metal's p."}, "notes": ["Our DFT code projects the states on free atoms' orbitals, made orthogonal by Löwdin's method, and our own script averages over energy, so counts and shares are approximate.", "A shell's centre is the mean energy of the middle 80% of its filled states, over all its element's atoms, and its marks are the means around their 10% and 90% points. Its count includes its share of the bonds, so a formally empty shell has one too.", "Energies are from the Fermi level, and states are counted down to −12 eV, or −17 for Ge 4s and Ge 4p. A shell may have gaps between its marks, so its centre is a mean and needn't be a level. Weight in a distant band can pull a mark far out, and the centre too.", "Densities of states are of both spins, and are converged to about 5%, except beside narrow peaks and in dips. Those at the Fermi level are averaged over about 0.1 eV, so beside a steep edge they take in its tail.", "The rest of the states lies in shells that aren't named, such as most elements' outer s, or in no orbital, as between the atoms. Most metals' empty p shells aren't projected on, so their neighbours' counts and shares take in part of that weight.", "The empty d shell of Sr is projected on for the shares, and not for the counts.", "The d shell of Sr is wide enough to take in part of the neighbours' states, so its weight at the Fermi level can be too high."], "structure": {"cell": {"a": 10.271, "b": 6.977, "c": 6.753, "beta": 109.49}, "sites": [["Sr", "4i", 0.1694, 0, 0.7789], ["Pd", "4g", 0, 0.2914, 0], ["Pd", "4i", 0.1773, 0, 0.2361], ["Pd", "8j", 0.1167, 0.3036, 0.4369], ["Ge", "4i", 0.4135, 0, 0.2388]], "relaxed_in": "r²SCAN", "starting_structure": "a calculated one from the Alexandria database"}, "values": {"filled_shells": {"Pd 4d": {"electrons_per_atom": 9.4, "centre_eV": -2.79, "lower_mark_eV": -4.5, "upper_mark_eV": -1.1}, "Ge 4s": {"electrons_per_atom": 1.5, "centre_eV": -9.01, "lower_mark_eV": -10.3, "upper_mark_eV": -1.9}, "Ge 4p": {"electrons_per_atom": 2.7, "centre_eV": -3.87, "lower_mark_eV": -5.4, "upper_mark_eV": -0.6}}, "states_at_the_fermi_level_per_eV_per_atom": 0.51, "mean_states_per_eV_per_atom_in_ranges_from_the_fermi_level": {"−1.5 to 0 eV": 0.89, "−0.3 to 0 eV": 0.47, "0 to 0.3 eV": 0.42, "0 to 1.5 eV": 0.4}, "shares_at_the_fermi_level_percent": {"Pd 4d": 47, "Ge 4p": 21, "Sr 4d": 10, "Ge 4s": 4, "the rest": 18}, "states_at_the_fermi_level_per_eV_per_atom_of_its_element": {"Sr 4d": 0.32, "Pd 4d": 0.36, "Ge 4s": 0.11, "Ge 4p": 0.63}}, "ground_state": {"method": "r²SCAN", "program": "our DFT code", "energy_above_hull_meV_per_atom": 84, "magnetic_order": "none"}, "notes_on_the_results": {"notes": ["Within 1.5 eV of the Fermi level the density of states, per eV and atom and averaged over about 0.1 eV, is highest (1.44) at −1.25 eV. Within 1.5 eV of the Fermi level it is lowest (0.29) at +0.60 eV."]}, "run_times": {"this_property": ["Our DFT code, r²SCAN single point with density of states, 2 runs (12 atoms, 294 k-points, 1,584-point k-mesh for the density of states): 36 to 81 s each on 16 vCPUs.", "Of these, the runs added for the analysis of the shells (methods run: r²SCAN) used 9.6 vCPU-minutes.", "Of these, the runs added for the analysis of the Fermi level (methods run: r²SCAN) used 22 vCPU-minutes.", "A calculation may also rest on runs that weren't added for it."]}}